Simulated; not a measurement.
{"formula": "HfZrPt2Sn2", "space_group": "Pm", "property": "refractive index and optical absorption", "method": {"name": "r²SCAN by independent particles, moved to HSE06's gap, without excitons, local fields, phonons or spin–orbit coupling", "program": "dft", "known_error": "In our tests on 54 crystals with direct gaps over 1.2 eV, it missed the refractive index measured below the gap by 3% on average, while Abbe numbers were about a quarter too high, and absorption near the edge was often only half the measured."}, "notes": ["If p, d or f levels of Pt form a band edge, spin–orbit coupling mixes them, which can brighten a weak or forbidden transition, though not one that parity forbids.", "The onsets share the error of HSE06's gap. In our tests on nine compounds of Pd, Pt or Ir without moments, none an oxide, fluoride or chloride, HSE06 missed the measured gap by 0.3 eV on average, either way.", "The remaining notes are on the crystal's structure and ground state.", "In an intermetallic compound, boride, carbide or silicide of a transition metal, the gap in r²SCAN can be too wide as well as too narrow.", "With spin–orbit coupling a gap in r²SCAN is usually too narrow, so it needn't be nearer the real one than the gap without."], "caution": "Some of these results are doubtful; see the notes after them.", "structure": {"cell": {"a": 8.996, "b": 4.498, "c": 13.496, "beta": 109.47}, "sites": [["Hf", "1a", 0, 0, 0], ["Hf", "1a", 0.2499, 0, 0.5004], ["Hf", "1a", 0.4998, 0, 0.0001], ["Hf", "1b", 0.1252, 0.5, 0.7504], ["Zr", "1a", 0.7502, 0, 0.5005], ["Zr", "1b", 0.3748, 0.5, 0.2502], ["Zr", "1b", 0.6251, 0.5, 0.7505], ["Zr", "1b", 0.875, 0.5, 0.2501], ["Pt", "1a", 0.1877, 0, 0.8752], ["Pt", "1a", 0.4363, 0, 0.376], ["Pt", "1a", 0.688, 0, 0.8766], ["Pt", "1a", 0.9393, 0, 0.3758], ["Pt", "1b", 0.0619, 0.5, 0.1236], ["Pt", "1b", 0.3109, 0.5, 0.6249], ["Pt", "1b", 0.5615, 0.5, 0.1238], ["Pt", "1b", 0.8146, 0.5, 0.6264], ["Sn", "1a", 0.1247, 0, 0.2496], ["Sn", "1a", 0.3747, 0, 0.7503], ["Sn", "1a", 0.6248, 0, 0.25], ["Sn", "1a", 0.8758, 0, 0.7511], ["Sn", "1b", 0.0005, 0.5, 0.5005], ["Sn", "1b", 0.2497, 0.5, 0.9995], ["Sn", "1b", 0.4999, 0.5, 0.5009], ["Sn", "1b", 0.7499, 0.5, 0.0002]], "relaxed_in": "r²SCAN", "starting_structure": "a calculated one from the Open Quantum Materials Database"}, "values": {"refractive_index_at_long_wavelengths": 3.85, "electronic_permittivity": 14.8, "refractive_index_at_589_nm": 4.96, "birefringence_at_long_wavelengths": 0.001, "birefringence_at_589_nm": 0.004, "abbe_number": null, "onset_of_direct_absorption_at_1_per_μm_eV": 2.18, "onset_above_band_gap_eV": 0.93, "onset_of_direct_absorption_at_10_per_μm_eV": 2.35, "direct_absorption_at_589_nm_per_μm": 0.26, "efficiency_of_an_ideal_solar_cell_0.5_μm_thick_by_direct_absorption_percent": 10.4}, "ground_state": {"method": "r²SCAN", "program": "dft", "energy_above_hull_meV_per_atom": 0, "magnetic_order": "none"}, "notes_on_the_results": {"notes": ["Every transition is moved up by 0.18 eV, which makes the least direct gap 1.25 eV, as in HSE06. That is also its band gap.", "The transition across r²SCAN's least direct gap, at Γ, is forbidden or nearly so: its Kane energy 2|p|²/m is under 0.01 eV. The first transition at that point whose mean Kane energy is 1 eV or more lies 0.95 eV higher.", "Direct absorption that is under 1 per μm, but can still matter in a thick piece, begins at the least direct gap of 1.25 eV.", "The polarisations' onsets lie close together: their spread, from where one reaches 1 per μm to where all do, is 0.02 eV.", "Up to 8 eV, the mean ε₂, smoothed by 0.1 eV, has peaks of 33 at 3.1 eV, 14 at 4.9 eV and 12 at 6.2 eV.", "Light of 589 nm lies above the direct gap, so the index there is the real part of a complex one, which we haven't tested and which can change fast with the wavelength. The mean index rises by 1.3853 from 656 to 486 nm, for an Abbe number of 2.9, which doesn't count, since the crystal absorbs at or near those wavelengths.", "Sunlight (AM1.5G) offers 37.5 mA/cm² above the band gap of 1.25 eV, of which a film 500 nm thick on a mirror, with no reflection at its front, absorbs 12.2. With only the radiative loss of a perfect absorber with that gap, a film's efficiency would be 10.4%.", "Spin–orbit coupling, which is left out, narrows the least direct gap by 0.10 eV, and may move the onsets by as much.", "The remaining notes are on the crystal's structure and ground state.", "The ground state's band edges weren't searched for again with spin–orbit coupling, so its gap with that may be too wide."]}, "run_times": {"this_property": ["HSE06 single point with band energies (24 atoms, 30 k-points, bands at 5 k-points): 59 s on 32 vCPUs (AMD EPYC).", "r²SCAN single point with independent-particle optics (24 atoms, 48 k-points, 24-point k-mesh for the optics, 381 bands, k·p interpolation between the k-points): 2.7 min on 16 vCPUs (AMD EPYC).", "r²SCAN single point with independent-particle optics (24 atoms, 48 k-points, 1 k-point for the optics, 115 empty bands): 41 s on 16 vCPUs (AMD EPYC).", "Together these used 86 vCPU-minutes."]}}